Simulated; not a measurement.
{"formula": "ZnGaAlTe4", "space_group": "I-4", "property": "infrared spectrum", "method": {"name": "r²SCAN+rVV10, from the harmonic vibrations at Γ and the Born charges, with the response to a field in r²SCAN", "program": "dft", "known_error": "In our tests of r²SCAN on 200 measured infrared and Raman lines of 41 crystals, half of the frequencies were within 1.6% and nine in ten within 7%, soft ones worst, but no intensity was compared with a measurement."}, "notes": ["By symmetry, the optical modes are 3A, seen in Raman spectra alone; and 5B + 5E, seen in both Raman and infrared spectra.", "Only a few kinds of bond are examined in naming a mode's motion, so it may also stretch others.", "The lines are at their harmonic, transverse frequencies. Stability away from Γ wasn't calculated. Intensities are areas, averaged over directions and for a mole of the formula as it's written. A relative one has the largest as 100, and is null where symmetry forbids the line. Brackets give the direction of the field that is absorbed. Only the main shares of the kinetic energy are given.", "The values leave out spin–orbit coupling.", "The remaining notes are on the crystal's structure and ground state.", "The gap in r²SCAN+rVV10 is typically 20 to 30% too narrow, by our tests.", "With spin–orbit coupling a gap in r²SCAN+rVV10 is usually too narrow, so it needn't be nearer the real one than the gap without."], "structure": {"cell": {"a": 5.988, "c": 11.8}, "sites": [["Zn", "2a", 0, 0, 0], ["Ga", "2b", 0, 0, 0.5], ["Al", "2c", 0, 0.5, 0.25], ["Te", "8g", 0.2336, 0.2634, 0.6335]], "relaxed_in": "r²SCAN+rVV10", "starting_structure": "a calculated one, made by putting other elements into a structure from the Materials Project or the Crystallography Open Database and relaxing it with the learned potential PET-OMat"}, "values": {"infrared_active_lines": 10, "strongest_line_cm-1": 317, "its_intensity_km_per_mol": 430, "total_intensity_km_per_mol": 1421, "highest_polar_longitudinal_frequency_cm-1": 327, "lines": [{"frequency_cm-1": 63, "symmetry": "E (⊥ c)", "relative_intensity": 2, "raman_active": true, "kinetic_energy": "Te 77%"}, {"frequency_cm-1": 75, "symmetry": "B (∥ c)", "relative_intensity": 0, "raman_active": true, "kinetic_energy": "Te 51%, Zn 28%, Ga 21%"}, {"frequency_cm-1": 83, "symmetry": "E (⊥ c)", "relative_intensity": 0, "raman_active": true, "kinetic_energy": "Te 72%"}, {"frequency_cm-1": 103, "symmetry": "B (∥ c)", "relative_intensity": 1, "raman_active": true, "kinetic_energy": "Te 92%"}, {"frequency_cm-1": 107, "symmetry": "A", "relative_intensity": null, "raman_active": true, "kinetic_energy": "Te 100%"}, {"frequency_cm-1": 132, "symmetry": "A", "relative_intensity": null, "raman_active": true, "kinetic_energy": "Te 100%"}, {"frequency_cm-1": 147, "symmetry": "A", "relative_intensity": null, "raman_active": true, "kinetic_energy": "Te 100%"}, {"frequency_cm-1": 165, "symmetry": "E (⊥ c)", "relative_intensity": 41, "raman_active": true, "kinetic_energy": "Zn 66%, Te 33%"}, {"frequency_cm-1": 182, "symmetry": "B (∥ c)", "relative_intensity": 17, "raman_active": true, "kinetic_energy": "Zn 58%, Te 42%"}, {"frequency_cm-1": 197, "symmetry": "E (⊥ c)", "relative_intensity": 63, "raman_active": true, "kinetic_energy": "Ga 68%, Te 31%", "motion": "stretches Ga–Te"}, {"frequency_cm-1": 213, "symmetry": "B (∥ c)", "relative_intensity": 51, "raman_active": true, "kinetic_energy": "Ga 65%, Te 30%", "motion": "stretches Ga–Te"}, {"frequency_cm-1": 284, "symmetry": "B (∥ c)", "relative_intensity": 55, "raman_active": true, "kinetic_energy": "Al 86%", "motion": "stretches Al–Te"}, {"frequency_cm-1": 317, "symmetry": "E (⊥ c)", "relative_intensity": 100, "raman_active": true, "kinetic_energy": "Al 88%", "motion": "stretches Al–Te"}]}, "ground_state": {"method": "r²SCAN+rVV10", "program": "dft", "energy_above_hull_meV_per_atom": 1, "magnetic_order": "none"}, "notes_on_the_results": {"notes": ["The Born charges, as means over directions and each element's atoms, are 2.06 for Zn, 2.53 for Ga, 2.40 for Al and −1.75 for Te. A line's dipole needn't follow from the mean Born charges, since their principal values run from −2.23 to −0.87 for Te."]}, "run_times": {"this_property": ["r²SCAN+rVV10 finite-difference Γ-point phonons with their ground state (7 atoms, 75 k-points): 22 s on 16 vCPUs (AMD EPYC).", "r²SCAN DFPT permittivity and Born charges with their ground state (7 atoms, 75 k-points, 7×7×7 k-mesh for the density and further k-points of its own for the field's response): 31 s on 16 vCPUs (AMD EPYC).", "Together these used 14 vCPU-minutes."]}}